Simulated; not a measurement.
{"formula": "SrLaRh2O6", "space_group": "Imm2", "property": "orbital make-up of the electronic states", "method": {"name": "r²SCAN, with Löwdin's projections of the states", "program": "our DFT code", "known_error": "In our tests on 61 crystals, our DFT code and VASP agreed within 0.05 eV on a centre and 1 point on a share nine times in ten, but another choice of orbitals often changes a share by 10 to 60% of itself, and typically moves a centre by 0.1 eV, or by 0.3 for an early metal's d and 0.7 for a metal's p."}, "notes": ["Our DFT code projects the states on free atoms' orbitals, made orthogonal by Löwdin's method, and our own script averages over energy, so counts and shares are approximate.", "A shell's centre is the mean energy of the middle 80% of its filled states, over all its element's atoms, and its marks are the means around their 10% and 90% points. Its count includes its share of the bonds, so a formally empty shell has one too.", "What a shell has below the lowest energy that is counted, as in the 2s bands of N, O and F, is left out, so its count can be short.", "Energies are from the Fermi level, and states are counted down to −12 eV. A shell may have gaps between its marks, so its centre is a mean and needn't be a level. Weight in a distant band can pull a mark far out, and the centre too.", "Densities of states are of both spins, and are converged to about 5%, except beside narrow peaks and in dips. Those at the Fermi level are averaged over about 0.1 eV, so beside a steep edge they take in its tail.", "The rest of the states lies in shells that aren't named, such as most elements' outer s, or in no orbital, as between the atoms. Most metals' empty p shells aren't projected on, so their neighbours' counts and shares take in part of that weight.", "The empty d shell of Sr is projected on for the shares, and not for the counts.", "The d shells of Sr and La are wide enough to take in part of the neighbours' states, so their weight in the filled states and at the Fermi level can be too high.", "The f shell of La is empty in the free atom, so its count is mixed in from other states, and its weight in the filled states and at the Fermi level depends much on the projection.", "The remaining notes are on the crystal's structure and ground state.", "Without a U, r²SCAN can turn an insulating oxide or halide with moments into a metal.", "r²SCAN can give a metal moments that are too large, or that the real one lacks, and can choose the wrong order."], "caution": "The crystal's structure or ground state is in some doubt; see the notes after the results.", "structure": {"cell": {"a": 5.484, "b": 7.926, "c": 5.652}, "sites": [["Sr", "2a", 0, 0, 0], ["La", "2b", 0, 0.5, 0.0157], ["Rh", "4d", 0, 0.2498, 0.5075], ["O", "2a", 0, 0, 0.4228], ["O", "2b", 0, 0.5, 0.5991], ["O", "8e", 0.2454, 0.3026, 0.2518]], "relaxed_in": "r²SCAN", "starting_structure": "a calculated one, made by putting other elements into a structure from the Materials Project or the Crystallography Open Database and relaxing it with the learned potential PET-OMat"}, "values": {"filled_shells": {"La 5d": {"electrons_per_atom": 1.2, "centre_eV": -4.0, "lower_mark_eV": -6.1, "upper_mark_eV": -1.1}, "La 4f": {"electrons_per_atom": 0.2, "centre_eV": -2.92, "lower_mark_eV": -5.3, "upper_mark_eV": -0.7}, "Rh 4d": {"electrons_per_atom": 7.1, "centre_eV": -3.14, "lower_mark_eV": -6.4, "upper_mark_eV": -0.4}, "O 2p": {"electrons_per_atom": 4.9, "centre_eV": -3.68, "lower_mark_eV": -6.2, "upper_mark_eV": -1.1}}, "states_at_the_fermi_level_per_eV_per_atom": 0.39, "mean_states_per_eV_per_atom_in_ranges_from_the_fermi_level": {"−1.5 to 0 eV": 0.67, "−0.3 to 0 eV": 0.53, "0 to 0.3 eV": 0.28, "0 to 1.5 eV": 0.2}, "shares_at_the_fermi_level_percent": {"Rh 4d": 57, "O 2p": 37, "La 5d": 2, "Sr 4d": 1, "the rest": 2}, "states_at_the_fermi_level_per_eV_per_atom_of_its_element": {"Sr 4d": 0.039, "La 5d": 0.066, "La 4f": 0.019, "Rh 4d": 1.13, "O 2p": 0.25}}, "ground_state": {"method": "r²SCAN", "program": "our DFT code", "energy_above_hull_meV_per_atom": 15, "magnetic_order": "ferromagnetic", "kind_of_order_is_decided_in_this_method": false}, "notes_on_the_results": {"notes": ["Within 1.5 eV of the Fermi level the density of states, per eV and atom and averaged over about 0.1 eV, is highest (1.14) at −0.55 eV. It stays above half of that from −1.03 to −0.18 eV. Within 1.5 eV of the Fermi level it is lowest (0.011) at +0.60 eV.", "The remaining notes are on the crystal's structure and ground state.", "The crystal's relaxation began in space group R32 with 10 atoms in the primitive cell, and didn't keep that symmetry.", "Another structure of this formula, one built by analogy with a form of SrPrMn₂O₆, in space group Pmn2_1, lies 14 meV per atom below the crystal.", "The magnetic order is undecided, since the lowest states are too close to rank with confidence."]}, "run_times": {"this_property": ["Our DFT code, r²SCAN single point with density of states, 2 runs (20 atoms, 245 k-points, 1,296-point k-mesh for the density of states, spin-polarised): 3.8 to 4.3 min each on 16 vCPUs (AMD EPYC).", "Of these, the runs added for the analysis of the shells (methods run: r²SCAN) used 70 vCPU-minutes.", "Of these, the runs added for the analysis of the Fermi level (methods run: r²SCAN) used 61 vCPU-minutes.", "A calculation may also rest on runs that weren't added for it."]}}